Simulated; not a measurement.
{"formula": "MgW2O6", "space_group": "Pmn2_1", "property": "a calculation that gave no result", "of": {"calculation": "the spins' linear response", "settings": {"transition": "Néel", "functional": "r2SCAN"}}, "method": {"name": "the spins' linear response, for the crystal as relaxed in r²SCAN+U (U = 3 eV on W)", "program": "dft"}, "notes": ["The remaining notes are on the crystal's structure and ground state.", "The gap in r²SCAN+U may be too narrow, but a U on Mo or W can also open a gap in a crystal that is really a metal.", "The magnetic orders were compared without spin–orbit coupling, which is strong on W, and can change which is lowest.", "r²SCAN+U can choose the wrong magnetic order, or give one to a crystal that really has none.", "A U can give moments to a compound with one d electron that really has none, as it does the metal SrVO₃, and VO₂, whose ions really pair."], "caution": "The crystal's structure or ground state is in some doubt; see the notes after the results.", "structure": {"cell": {"a": 7.517, "b": 5.439, "c": 5.093}, "sites": [["Mg", "2a", 0, 0.1779, 0], ["W", "4b", 0.2463, 0.7412, 0.0185], ["O", "2a", 0, 0.2707, 0.387], ["O", "2a", 0, 0.7946, 0.1304], ["O", "4b", 0.1824, 0.4463, 0.8584], ["O", "4b", 0.1914, 0.9839, 0.7499]], "relaxed_in": "r²SCAN+U (U = 3 eV on W)", "starting_structure": "a calculated one from the Alexandria database"}, "ground_state": {"method": "r²SCAN+U", "program": "dft", "energy_above_hull_meV_per_atom": 133, "magnetic_order": "antiferromagnetic"}, "notes_on_the_results": {"notes": ["The calculation in r²SCAN gave no ordering temperature. The response leaves out the U with which the crystal was relaxed. In this calculation its electrons settled in a metallic state, which is probably not their lowest, so there are no values.", "The remaining notes are on the crystal's structure and ground state.", "Against the structure on which the magnetic orders were first compared, the lowest one's relaxation strains the crystal by up to 1.4% and shifts atoms by up to 0.07 Å."]}, "run_times": {"this_calculation": ["r²SCAN single point (18 atoms, 72 k-points, spin-polarised, light settings): 54 s on 4 vCPUs (AMD EPYC)."]}}